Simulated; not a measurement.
{"formula": "NiMn3Cm4O12", "space_group": "P-1", "property": "electric field gradients and quadrupole couplings", "method": {"name": "r²SCAN+U (U = 2.4 eV on Ni and 1.7 eV on Mn)", "program": "our DFT code", "known_error": "In our tests on 74 crystals, none a known magnet or with a U, 83 quadrupole couplings lay typically 10% from the measured ones, but small ones can be far off, and in four salts with nearly degenerate d orbitals Fe's Mössbauer splittings were mostly 1.6 to 3 times too large."}, "notes": ["The gradients are for atoms at rest. Vzz is the tensor's principal value of largest size. A coupling is the size of eQVzz/h, for the isotope's tabulated quadrupole moment Q (Stone, IAEA, INDC(NDS)-0833, 2021). A site's number counts its element's sites in the structure's order.", "Spin–orbit coupling is left out, which can move the gradients at and beside Cm. In our tests it moved some heavy elements' by next to nothing, and Bi's in Bi₂Se₃ by over half.", "The gradient at Ni is less sure than the known error says. In our repeats of gradients over 0.3 × 10²¹ V/m² that passed our other checks, our DFT code's and VASP's sizes differed by over a quarter at 17 of 48 sites of Ni and 12 of 44 of Ir, against 4% of all others.", "The gradients are those of the magnetic state, whose order, uneven filling of the orbitals or slight distortion can give a site a gradient or an asymmetry that the structure's symmetry forbids. Where it makes a site's atoms differ, the largest is given. An NQR line leaves out the hyperfine field of that order, which would split it.", "The remaining notes are on the crystal's structure and ground state.", "Nearly all the compounds of Cm from which the hull is built are copies of like elements' compounds, so a missing competing phase is likelier than usual.", "In our tests on oxides, the gap in r²SCAN with a U missed measured ones by 0.5 eV on average, and was about as often too wide as too narrow.", "r²SCAN+U can choose the wrong magnetic order, or give one to a crystal that really has none."], "caution": "Some of these results are doubtful; see the notes after them.", "values": {"sites": {"Ni": {"Vzz_1e21_V_per_m2": -2.59, "asymmetry": 0.96, "isotope": "61Ni", "quadrupole_coupling_size_MHz": 10.1, "highest_NQR_line_MHz": 5.79}, "Mn1": {"Vzz_1e21_V_per_m2": -2.24, "asymmetry": 0.13, "Vzz_axis": "towards a neighbouring O", "isotope": "55Mn", "quadrupole_coupling_size_MHz": 17.8, "highest_NQR_line_MHz": 5.34}, "Mn2": {"Vzz_1e21_V_per_m2": -1.41, "asymmetry": 0.64, "Vzz_axis": "towards a neighbouring O", "isotope": "55Mn", "quadrupole_coupling_size_MHz": 11.3, "highest_NQR_line_MHz": 3.16}, "Mn3": {"Vzz_1e21_V_per_m2": 1.37, "asymmetry": 0.81, "Vzz_axis": "towards a neighbouring O", "isotope": "55Mn", "quadrupole_coupling_size_MHz": 10.9, "highest_NQR_line_MHz": 2.98}, "Cm1": {"Vzz_1e21_V_per_m2": null}, "Cm2": {"Vzz_1e21_V_per_m2": null}, "O1": {"Vzz_1e21_V_per_m2": 5.95, "asymmetry": 0.11, "isotope": "17O", "quadrupole_coupling_size_MHz": 3.68, "highest_NQR_line_MHz": 1.1}, "O2": {"Vzz_1e21_V_per_m2": 7.19, "asymmetry": 0.22, "isotope": "17O", "quadrupole_coupling_size_MHz": 4.45, "highest_NQR_line_MHz": 1.32}, "O3": {"Vzz_1e21_V_per_m2": 5.66, "asymmetry": 0.42, "isotope": "17O", "quadrupole_coupling_size_MHz": 3.5, "highest_NQR_line_MHz": 1.02}, "O4": {"Vzz_1e21_V_per_m2": 5.76, "asymmetry": 0.2, "isotope": "17O", "quadrupole_coupling_size_MHz": 3.57, "highest_NQR_line_MHz": 1.06}, "O5": {"Vzz_1e21_V_per_m2": 7.41, "asymmetry": 0.26, "isotope": "17O", "quadrupole_coupling_size_MHz": 4.59, "highest_NQR_line_MHz": 1.36}, "O6": {"Vzz_1e21_V_per_m2": 7.23, "asymmetry": 0.09, "isotope": "17O", "quadrupole_coupling_size_MHz": 4.47, "highest_NQR_line_MHz": 1.34}}}, "structure": {"cell": {"a": 5.37, "b": 5.629, "c": 7.692, "alpha": 89.78, "beta": 89.66, "gamma": 89.27}, "sites": [["Ni", "1a", 0, 0, 0], ["Mn", "1b", 0, 0, 0.5], ["Mn", "1e", 0.5, 0.5, 0], ["Mn", "1h", 0.5, 0.5, 0.5], ["Cm", "2i", 0.0157, 0.5645, 0.753], ["Cm", "2i", 0.487, 0.0598, 0.7515], ["O", "2i", 0.0875, 0.0209, 0.2562], ["O", "2i", 0.214, 0.3052, 0.9547], ["O", "2i", 0.2154, 0.3119, 0.548], ["O", "2i", 0.2947, 0.8041, 0.5463], ["O", "2i", 0.3075, 0.7846, 0.9507], ["O", "2i", 0.407, 0.525, 0.2406]], "relaxed_in": "r²SCAN+U (U = 2.4 eV on Ni and 1.7 eV on Mn)", "starting_structure": "a guess, made by putting other elements into another crystal's structure, with its cell estimated from like compounds, by learned potentials and a fit to DFT's volumes"}, "ground_state": {"method": "r²SCAN+U", "program": "our DFT code", "energy_above_hull_meV_per_atom": 4, "magnetic_order": "ferrimagnetic", "kind_of_order_is_decided_in_this_method": false}, "notes_on_the_results": {"notes": ["In 10²¹ V/m², Vzz comes out as −27.2 (asymmetry 0.19) at Cm1 and −26.4 (asymmetry 0.17) at Cm2. That isn't given as a value, since the f shell may be partly filled, and this calculation can't be relied on for which of its orbitals are filled.", "By Löwdin's projections, Mn1's d orbitals hold 5.05 electrons, and dxy + dx²−y² − (dxz + dyz)/2 − dz² is −0.33, with z along the axis of Vzz; Mn2's d orbitals hold 5.00 electrons, and dxy + dx²−y² − (dxz + dyz)/2 − dz² is −0.04, with z along the axis of Vzz; Mn3's d orbitals hold 5.06 electrons, and dxy + dx²−y² − (dxz + dyz)/2 − dz² is +0.27, with z along the axis of Vzz. These counts move charge from anions to cations, so they compare only between sites with like neighbours, and to about 0.03 electron. A positive imbalance makes Vzz more positive, but uneven p orbitals, which aren't counted, often outweigh it.", "Where the asymmetry is near 1, Vzz's sign and axis say little.", "The remaining notes are on the crystal's structure and ground state.", "The magnetic order is undecided, since the lowest states are too close to rank with confidence.", "The electrons with a U may settle in several states, and this is the lowest that a search found in this cell."]}, "run_times": {"this_property": ["Our DFT code, r²SCAN+U single point with electric field gradients (20 atoms, 168 k-points, spin-polarised): 2.0 min on 16 vCPUs (Intel Xeon).", "Our DFT code, r²SCAN+U single point (20 atoms, 168 k-points, spin-polarised): 42 s on 16 vCPUs (AMD EPYC).", "Together these used 43 vCPU-minutes."]}}